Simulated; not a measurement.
{"formula": "BaPdAuIn2", "space_group": "P4/nmm", "property": "surface energy and work function", "of": {"face": "(1 0 1)", "termination": "Au, with In at 0.12 Å beneath it as cut"}, "method": {"name": "r²SCAN on a slab", "program": "dft", "known_error": "In our r²SCAN tests, work functions were 0.2 eV too low on average and up to 0.7 (37 faces of 16 crystals), and five elements' mean surface energies within 21% of measurement; compounds' are untested."}, "notes": ["The surface stress is rough: in our test on one face of a metal, it went from 0.8 to 1.9 N/m with the mesh and the thickness.", "The cut breaks 10.4 Ba–In (3.69 to 3.75 Å), 6.9 Au–In (2.79 to 2.84 Å), 6.9 Ba–Au (3.68 Å), 3.5 Ba–Pd (3.56 Å), 3.5 In–In (3.41 Å) and 3.5 Pd–In (2.69 Å) bonds per nm², for the two new faces together.", "The slab is bare and stoichiometric. A learned potential (PET-OMat) chose its cut and starting positions, from which r²SCAN relaxed it, with its middle held. A reconstruction may have been missed, and no other thickness was tried.", "The values leave out spin–orbit coupling."], "structure": {"origin_choice": 2, "cell": {"a": 4.823, "c": 10.995}, "sites": [["Ba", "2c", 0.25, 0.25, 0.2385], ["Pd", "2a", 0.75, 0.25, 0], ["Au", "2c", 0.25, 0.25, 0.6369], ["In", "2b", 0.75, 0.25, 0.5], ["In", "2c", 0.25, 0.25, 0.8909]], "relaxed_in": "r²SCAN", "starting_structure": "a calculated one from the Open Quantum Materials Database", "slab": {"atoms": 30, "thickness_A": 13.3, "surface_cell": {"a": 4.82, "b": 12.01, "gamma": 90.0}}}, "values": {"surface_energy_J_per_m2": 0.85, "work_function_eV": 4.08, "tensile_surface_stress_averaged_over_directions_N_per_m": 0.3, "outer_atoms_move_out_from_slab_middle_A": {"Au": -0.33}}, "ground_state": {"method": "r²SCAN", "program": "dft", "energy_above_hull_meV_per_atom": 2, "magnetic_order": "none"}, "notes_on_the_results": {"notes": ["Another cut of this face gives 0.82 J/m²."]}, "run_times": {"this_property": ["The learned potential PET-OMat, first guess at the structure, which DFT may not use (10 atoms): 14 s on 4 vCPUs (AMD EPYC).", "The learned potential PET-OMat, screening and relaxations of candidate slabs, 4 runs (at most 112 atoms): from 32 s (1 face) to 4.8 min (13 faces) on 16 vCPUs, summing to 7.3 min.", "r²SCAN relaxation in a fixed cell, 5 runs (cell with vacuum): from 17 s (10 atoms, 64 k-points, 4 steps) to 57 s (30 atoms, 24 k-points, 4 steps) on 16 vCPUs (AMD EPYC), summing to 3.4 min.", "r²SCAN single point, 8 runs: from 15 s (10 atoms, 864 k-points) to 60 s (30 atoms, 60 k-points, cell with vacuum) on 16 vCPUs (AMD EPYC), summing to 4.3 min.", "r²SCAN single point (10 atoms, 144 k-points, cell with vacuum): 25 s on 4 vCPUs (Intel Xeon).", "Together these used 4.0 vCPU-hours.", "These runs were for 5 cuts of its faces together."]}}